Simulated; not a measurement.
{"formula": "Ba2InO3Cl", "space_group": "P4/nmm", "property": "Seebeck coefficient against doping and temperature", "of": {"carriers": "holes"}, "method": {"name": "Boltzmann equation at a constant relaxation time, on HSE06's bands with spin–orbit coupling, as our own script fitted them to its levels and r²SCAN's", "program": "The DFT code and BoltzTraP2 26.3.1", "known_error": "In our only tests with gaps over 1 eV in r²SCAN, on three oxides and TiCoSb, whose gaps reach 2.2 eV, it fell short of all 14 measured coefficients, typically by a third. Our checks add no k-points between the lines that a note describes, so a value can occasionally be off by several times what they show, above all where many bands cross near an edge, as in a supercell."}, "notes": ["Each mass is that of one parabolic band with as many holes and the same conductivity or Seebeck coefficient.", "While one sign of carrier conducts, the coefficient depends on how the relaxation time changes with energy, and not on its length. The second set of values has scattering in proportion to the density of states, which in doped crystals missed measurements by more, nearly always falling short, and sometimes had the wrong sign.", "The highest power factor is sought among the dopings of 10¹⁷ to 10²¹ per cm³ that give the coefficient the carriers' own sign, and leave the Fermi level within 0.5 eV of the gap.", "Doping only moves the Fermi level in the static crystal's bands, which is crude at 10²¹ per cm³. Phonon drag and polarons are left out, and whether the crystal can be so doped or so heated isn't calculated.", "The remaining notes are on the crystal's structure and ground state.", "The gap in r²SCAN is typically 20 to 30% too narrow, by our tests."], "caution": "Some of these results are doubtful; see the notes after them.", "values": {"net_doping_per_cm3": [1e+18, 1e+19, 1e+20, 1e+21], "seebeck_coefficient_microvolt_per_K": {"300 K": [546, 347, 152, 22], "600 K": [606, 408, 210, 48], "900 K": [644, 445, 248, 78]}, "seebeck_coefficient_with_scattering_by_density_of_states_microvolt_per_K": {"300 K": [541, 343, 147, 6], "600 K": [595, 397, 198, 17], "900 K": [624, 426, 226, 33]}, "seebeck_coefficient_by_axis_microvolt_per_K": {"a": {"300 K": [546, 347, 152, 22], "600 K": [606, 408, 210, 48], "900 K": [644, 445, 248, 78]}, "c": {"300 K": [null, null, null, null], "600 K": [null, null, null, null], "900 K": [null, null, null, null]}}, "conductivity_over_relaxation_time_1e18_per_ohm_m_s": {"300 K": [0.034, 0.34, 3.3, 25], "600 K": [0.032, 0.32, 3.1, 24], "900 K": [0.03, 0.29, 2.9, 22]}, "conductivity_over_relaxation_time_by_axis_1e18_per_ohm_m_s": {"a": {"300 K": [0.05, 0.5, 4.9, 38], "600 K": [0.048, 0.48, 4.7, 36], "900 K": [0.044, 0.44, 4.3, 34]}, "c": {"300 K": [null, null, null, null], "600 K": [null, null, null, null], "900 K": [null, null, null, null]}}, "fermi_level_below_the_valence_band_top_eV": {"300 K": [-0.11, -0.05, 0.02, 0.28], "600 K": [-0.26, -0.14, -0.01, 0.27], "900 K": [-0.43, -0.25, -0.06, 0.25]}, "conductivity_mass_in_electron_masses": {"300 K": [0.84, 0.84, 0.86, 1.1], "600 K": [0.89, 0.89, 0.9, 1.2], "900 K": [0.95, 0.96, 0.97, 1.3]}, "seebeck_mass_in_electron_masses": {"300 K": [1.5, 1.5, 1.3, 0.75], "600 K": [1.2, 1.2, 1.1, 0.81], "900 K": [1.1, 1.1, 1.0, 0.9]}, "highest_power_factor_over_relaxation_time_1e10_W_per_m_K2_s": {"300 K": 7.7, "600 K": 14, "900 K": 20}, "doping_at_that_power_factor_per_cm3": {"300 K": 8e+19, "600 K": 2e+20, "900 K": 3e+20}, "seebeck_coefficient_at_that_power_factor_microvolt_per_K": {"300 K": 168, "600 K": 171, "900 K": 171}, "gap_of_these_bands_eV": 3.4}, "structure": {"origin_choice": 2, "cell": {"a": 4.238, "c": 15.067}, "sites": [["Ba", "2c", 0.25, 0.25, 0.0946], ["Ba", "2c", 0.25, 0.25, 0.3511], ["In", "2c", 0.25, 0.25, 0.7868], ["O", "2c", 0.25, 0.25, 0.9255], ["O", "4f", 0.75, 0.25, 0.237], ["Cl", "2c", 0.25, 0.25, 0.5751]], "relaxed_in": "r²SCAN", "starting_structure": "a calculated one from the Materials Project"}, "ground_state": {"method": "r²SCAN", "program": "dft", "energy_above_hull_meV_per_atom": 0, "magnetic_order": "none"}, "notes_on_the_results": {"notes": ["The bands are r²SCAN's, corrected by a fit to HSE06's own levels at 36 k-points. Near the edges the fit misses a point that is left out of it by about 4 meV, on average.", "The bands have a gap of 3.40 eV, against a gap of 2.65 eV in r²SCAN with spin–orbit coupling.", "The sums count the calculated bands' states within 1.2 eV of the band edges, with BoltzTraP2's limit on the Fermi function's argument (fd._FD_XMAX) set to 60. For the second set, our script finds the mean squared velocity at each energy in bins of 0.005 meV, on up to eight randomly shifted k-meshes.", "BoltzTraP2 interpolated the bands from 189 k-points that symmetry leaves distinct, and misses further points near the edges by about 2 meV. The crystal's lattice planes lie up to 15.1 Å apart, so each k-point near a band edge was put on a line of 12 across the zone, at right angles to those planes. As a check, the sums were repeated with lines of half as many, and with a Fourier series that is smoother from one line to the next, each time with other random shifts. That changes the given tables of Seebeck coefficients and conductivities by 5% or less, with a coefficient's size taken as at least 86 μV/K and at most 500. Any that it changes by over 5%, or doesn't give, is null, as is an axis's coefficient wherever its conductivity is. So is any mass or power factor that rests on one, or itself changes by over 10%, or whose best doping isn't settled. The values along an axis are null wherever it conducts under 2% as well as the best, since the fit's errors of a few meV can exceed the bands' own dispersion along it.", "The values without an axis are for grains of all orientations side by side. It can conduct under 5% as well along c as it does at best, so the coefficient there is of little use."]}, "run_times": {"this_property": ["r²SCAN+SOC single point with band energies, 4 runs (14 atoms, 32 k-points): from 10 s (bands at 6 k-points) to 30 s (bands at 79 k-points) on 16 vCPUs (AMD EPYC), summing to 66 s.", "Gaussian-process model of a hybrid's correction to the bands, 3 runs: 1 to 2 s each on 4 vCPUs (AMD EPYC), summing to 5 s.", "HSE06+SOC single point with band energies, 2 runs (14 atoms, 16 k-points, light settings): 62 s (bands at 12 k-points) and 96 s (bands at 18 k-points) on 16 vCPUs (AMD EPYC).", "r²SCAN+SOC single point with band energies (14 atoms, 32 k-points, bands at 116 k-points): 85 s on 16 vCPUs (Intel Xeon).", "BoltzTraP2, band interpolation and Boltzmann transport, 3 runs (14 atoms, 12 bands): from 12 s (189 irreducible k-points) to 14 s (117 irreducible k-points) on 4 vCPUs (AMD EPYC), summing to 39 s.", "Together these used 85 vCPU-minutes."]}}